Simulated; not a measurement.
{"formula": "TmMoO4Cl", "space_group": "C2/m", "property": "Bader charges", "method": {"name": "r²SCAN, with Bader's analysis of the density", "program": "our DFT code", "known_error": "In our tests on ten compounds of lanthanides with 4f in the core, our DFT code's charge on the lanthanide was 0.03 to 0.08 e higher than VASP's, and no other element's differed by more."}, "notes": ["Sites are numbered by element in the order of the structure's list, and are given only where an element's atoms differ by 0.05 e or more.", "A Bader charge is not an oxidation state: in a salt it's usually smaller, and in an alloy it also counts how the atoms share the space.", "Our own script averages the atoms' charges, and gives any maximum of the density on a bond between two like atoms of a non-metal or metalloid to those atoms.", "The remaining notes are on the crystal's structure and ground state.", "Tm is calculated as trivalent, with its 4f electrons held in the core, so their moment and levels are left out. Its PAW file is pslibrary's, regenerated with an added f projector that was set by agreement with VASP.", "Tm's empty 4f level may really lie below the conduction band, and narrow the gap.", "The gap in r²SCAN is usually too narrow, unless a real 4f level lies inside it."], "structure": {"cell": {"a": 10.124, "b": 7.128, "c": 6.766, "beta": 107.53}, "sites": [["Tm", "4i", 0.2229, 0, 0.1105], ["Mo", "4i", 0.3626, 0, 0.7314], ["O", "4i", 0.2958, 0, 0.4626], ["O", "4i", 0.456, 0, 0.1973], ["O", "8j", 0.2013, 0.3081, 0.1541], ["Cl", "4i", 0.0091, 0, 0.7648]], "relaxed_in": "r²SCAN", "starting_structure": "a calculated one from the Materials Project"}, "values": {"mean_charges_e": {"Tm": 2.28, "Mo": 2.78, "O": -1.08, "Cl": -0.74}, "charges_of_unlike_sites_e": {"O1": -1.02, "O2": -1.05, "O3": -1.12}, "mean_basin_volumes_Å3": {"Tm": 12.3, "Mo": 10.9, "O": 15.6, "Cl": 29.9}}, "ground_state": {"method": "r²SCAN", "program": "our DFT code", "energy_above_hull_meV_per_atom": 0, "magnetic_order_without_4f_moments": "none"}, "run_times": {"this_property": ["Our DFT code, r²SCAN single point with Bader charges (14 atoms, 180 k-points): 10 s on 16 vCPUs (AMD EPYC)."]}}